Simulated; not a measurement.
{"formula": "Sr3Ga3TaSi2O14", "space_group": "P321", "property": "the electronic and static permittivities, Born charges and optical vibrations at Γ", "method": {"name": "the dielectric response, starting from the crystal as relaxed in revPBE+D3", "program": "our DFT code", "run_in": "revPBE+D3", "as_run": ["Our DFT code calculated the response to a field and the vibrations at Γ by perturbation theory in revPBE+D3, for the relaxed crystal."], "by_quantity": ["birefringence: revPBE+D3, of the electrons alone, at long wavelengths; in size", "refractive index: revPBE+D3, of the electrons alone, at long wavelengths"], "in_general": "Perturbation theory gives the electronic permittivity and, except in most magnets, the Born charges. Where it can't take the ground state's functional, another stands in. Harmonic vibrations give the ions' part. Against measurements, r²SCAN's electronic permittivity was typically 5% off (HSE06's 2%), at worst 31% high or 66% low, and the top frequency 3%. Across 120 crystals, r²SCAN's static permittivity was typically 4% off below 20, and 21% above. Our DFT code gives the electrons' response and force constants. A repeat uses VASP. Our own scripts take slopes where runs give only forces or Berry phases, impose symmetry and sum rules, find the modes, and apply Gonze and Lee's formulas."}, "notes": ["Our DFT code calculated the response to a field and the vibrations at Γ by perturbation theory in revPBE+D3, for the relaxed crystal."], "structure": {"cell": {"a": 8.338, "c": 5.104}, "sites": [["Sr", "3e", 0.4287, 0, 0], ["Ga", "3f", 0.7468, 0, 0.5], ["Ta", "1a", 0, 0, 0], ["Si", "2d", "1/3", "2/3", 0.5364], ["O", "2d", "1/3", "2/3", 0.2212], ["O", "6g", 0.0926, 0.2224, 0.2307], ["O", "6g", 0.1661, 0.6918, 0.673]], "relaxed_in": "revPBE+D3", "starting_structure": "a measured one from the Crystallography Open Database"}, "values": {"electronic_permittivity": 3.42, "static_permittivity": 15.7, "refractive_index": 1.85, "birefringence": 0.071, "lowest_optical_vibration_at_Γ_in_cm⁻¹": 59, "highest_vibration_at_Γ_without_the_longitudinal_shift_in_cm⁻¹": 970, "highest_vibration_at_Γ_with_the_longitudinal_shift_in_cm⁻¹": 1003}, "notes_on_the_results": {"notes": ["Electronic permittivity ε∞, with the ions held: 3.34 in the plane of a and b and 3.60 along c, with a mean of 3.42. Well below the gap and above the vibrations, the mean gives a refractive index of 1.850, and the birefringence is 0.071, with the higher index for a field along c.", "Born charges in e, as means over directions, with their range over an element's sites: Sr +2.57, Ga +3.00, Ta +5.89, Si +3.09, O −2.21 to −1.82.", "Static permittivity, with the ions free and the cell held: 12.4 in the plane of a and b and 22.1 along c, with a mean of 15.7. Of the 12.2 that the ions add to the mean, 3.31 comes from the vibration at 59 cm⁻¹ (kinetic energy 71% O and 22% Sr) and 2.22 from that at 177 cm⁻¹ (55% O, 25% Ga and 14% Sr). The polar vibrations' mean frequency, weighted by what each adds and taken over inverse squares, is 96 cm⁻¹.", "Optical vibrations at Γ, without the longitudinal shift, run from 59 to 970 cm⁻¹, and number 66. The lowest one's kinetic energy is 71% O and 22% Sr, and the highest one's 57% O and 43% Si. With the field that a long polar wave brings, the highest frequency in any direction is 1003 cm⁻¹."]}, "run_times": {"this_calculation": ["Our DFT code, revPBE+D3 DFPT Γ-point phonons, permittivity and Born charges with their ground state (23 atoms, 36 k-points, 36-point k-mesh for the density and further k-points of its own for the field's response): 31 s on 16 vCPUs (AMD EPYC)."]}}